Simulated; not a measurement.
{"formula": "TaVO4", "space_group": "I4_1md", "property": "dielectric response", "method": {"name": "PBEsol+U (U = 2.4 eV on V) perturbation theory, at 0 K, in its magnetic order", "program": "dft", "known_error": "In our tests of PBEsol on magnetic insulators, nearly all with a U, the electronic permittivity was typically 17% above the measured one (17 crystals, whose mean errors ran from 5 to 40%), and the static one typically 15% off, mostly too high, and at worst by about 43% (19, many measured at room temperature)."}, "notes": ["The indices and the reflectance, at normal incidence, hold well below the gap and above the vibrations, and the polarisability is by Clausius and Mossotti's relation. A single permittivity is a mean over directions, and the single index and the reflectance follow from the mean electronic permittivity. The principal indices are listed lowest first, and the birefringence is their spread.", "Tensors have x along a and y in the plane of a and b, and a Born tensor is that of the atom at its site's listed position, with a row for each direction of the field. An element's sites are numbered in the structure's order.", "The listed frequencies are harmonic, at Γ and transverse, with each degenerate set given once. Stability away from Γ wasn't calculated.", "The static permittivity is for a cell that keeps its shape, so it leaves out any part from a piezoelectric strain.", "The values leave out spin–orbit coupling.", "The remaining notes are on the crystal's structure and ground state.", "In our tests on oxides, the gap in r²SCAN with a U missed measured ones by 0.5 eV on average, and was about as often too wide as too narrow.", "r²SCAN+U can choose the wrong magnetic order, or give one to a crystal that really has none."], "caution": "Some of these results are doubtful; see the notes after them.", "structure": {"cell": {"a": 6.614, "c": 6.09}, "sites": [["Ta", "4a", 0, 0, 0], ["V", "4a", 0, 0, 0.4882], ["O", "8b", 0, 0.2991, 0.4809], ["O", "8b", 0, 0.3022, 0.9948]], "relaxed_in": "r²SCAN+U (U = 1 eV on V)", "starting_structure": "a calculated one from the Materials Project"}, "values": {"static_permittivity": 41.8, "electronic_permittivity": 6.72, "ionic_permittivity": 35.1, "refractive_index": 2.59, "principal_refractive_indices": [2.573, 2.602, 2.602], "birefringence": 0.029, "reflectance_below_the_gap": 0.197, "electronic_polarisability_Å3_per_formula_unit": 10.4, "static_permittivity_tensor": [[51.5, 0, 0], [0, 51.5, 0], [0, 0, 22.5]], "electronic_permittivity_tensor": [[6.77, 0, 0], [0, 6.77, 0], [0, 0, 6.62]], "born_charges_e": [{"site": "Ta", "mean": 7.54, "tensor": [[7.12, 0, 0], [0, 7.92, 0], [0, 0, 7.59]]}, {"site": "V", "mean": 3.66, "tensor": [[2.28, 0, 0], [0, 5.15, 0], [0, 0, 3.55]]}, {"site": "O1", "mean": -2.55, "tensor": [[-1.21, 0, 0], [0, -3.92, 1.09], [0, 0.27, -2.53]]}, {"site": "O2", "mean": -3.05, "tensor": [[-1.29, 0, 0], [0, -4.81, -0.62], [0, -0.15, -3.04]]}], "infrared_active_frequencies_cm-1": [107, 172, 219, 275, 300, 319, 370, 375, 454, 472, 499, 597, 618, 742], "permittivity_that_each_adds": [12.0, 9.77, 2.16, 1.4, 2.71, 1.01, 0.04, 2.45, 0.08, 0.22, 2.51, 0.64, 0.01, 0.03], "other_optical_frequencies_cm-1": [137, 139, 268, 280, 319, 407, 435, 521, 643, 836], "highest_polar_longitudinal_frequency_cm-1": 758}, "ground_state": {"method": "r²SCAN+U", "program": "dft", "energy_above_hull_meV_per_atom": 0, "magnetic_order": "ferromagnetic"}, "notes_on_the_results": {"notes": ["Perturbation theory here doesn't take r²SCAN+U with spin, so the crystal was relaxed again in PBEsol+U, with a U of 2.4 eV on V. These results are for that crystal, and the structure that is given is the one from which it began. The new cell is 0.6% smaller, and its gap on the k-mesh is 1.21 eV.", "Of the 35.1 that the ions add to the mean permittivity, 12.0 comes from the vibration at 107 cm⁻¹ (kinetic energy 46% Ta, 29% O and 25% V) and 9.77 from that at 172 cm⁻¹ (53% Ta and 41% O). The polar vibrations' mean frequency, weighted by what each adds and taken over inverse squares, is 152 cm⁻¹.", "The lowest optical vibration's kinetic energy is 46% Ta, 29% O and 25% V, and the highest one's 100% O.", "With so narrow a gap the electronic permittivity can be far off."]}, "run_times": {"this_property": ["PBEsol+U single point, 5 runs (12 atoms, spin-polarised): from 8 s (45 k-points, light settings) to 43 s (7×7×7 k-mesh) on 4 vCPUs (Intel Xeon), summing to 94 s.", "PBEsol+U search for the lowest filling of the orbitals, 2 runs (12 atoms, 3×3×3 k-mesh, spin-polarised, light settings): 10 to 44 s each on 4 vCPUs (Intel Xeon).", "PBEsol+U relaxation (12 atoms, 4×4×4 k-mesh, spin-polarised, 6 steps): 73 s on 4 vCPUs (Intel Xeon).", "PBEsol+U single point with band energies, 3 runs (12 atoms, 7×7×7 k-mesh, spin-polarised): from 66 s (bands at 44 k-points) to 82 s (bands at 62 k-points) on 4 vCPUs (Intel Xeon), summing to 3.7 min.", "PBEsol+U DFPT Γ-point phonons, permittivity and Born charges with their ground state (12 atoms, 192 k-points, 384-point k-mesh for the field's response in a reduced basis, spin-polarised): 3.0 min on 16 vCPUs (AMD EPYC).", "Together these used 78 vCPU-minutes."]}}